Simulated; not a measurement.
{"formula": "SrPbSn2Cl8", "space_group": "P-1", "property": "Mössbauer parameters", "of": {"nucleus": "119Sn"}, "method": {"name": "r²SCAN+rVV10", "program": "dft", "known_error": "In our tests its isomer shifts missed 27 measured ones by 0.12 mm/s on average, and its splittings were typically a quarter off, and too large for tin(II)."}, "notes": ["The parameters are for atoms at rest. Velocities are for the γ ray of 23.87 keV. The splitting has the sign of eQVzz, for the excited level's tabulated quadrupole moment Q of −132 mb (Stone, IAEA, INDC(NDS)-0833, 2021).", "The isomer shift is against CaSnO₃ or SnO₂, from the density at the nucleus by a straight line that is fitted to the measured shifts of 27 sites. How well it ranks similar crystals hasn't been tested.", "Spin–orbit coupling is left out, which can move the gradients at and beside Pb and Sn. In our tests it moved some heavy elements' by next to nothing, and Bi's in Bi₂Se₃ by over half.", "The remaining notes are on the crystal's structure and ground state.", "Without spin–orbit coupling, the gap in r²SCAN+rVV10 of a halide of Tl or Pb is typically about 10% too narrow.", "With spin–orbit coupling a gap in r²SCAN+rVV10 is usually too narrow, so it needn't be nearer the real one than the gap without."], "values": {"sites": {"Sn": {"isomer_shift_mm_per_s": 4.02, "quadrupole_splitting_mm_per_s": 0.73, "Vzz_1e21_V_per_m2": -8.58, "asymmetry": 0.34, "Vzz_axis": "at 43° to its shortest bond (to Cl)"}}}, "structure": {"cell": {"a": 5.961, "b": 6.78, "c": 9.027, "alpha": 89.86, "beta": 89.47, "gamma": 89.69}, "sites": [["Sr", "1a", 0, 0, 0], ["Pb", "1b", 0, 0, 0.5], ["Sn", "2i", 0.5285, 0.495, 0.7493], ["Cl", "2i", 0.2093, 0.8028, 0.749], ["Cl", "2i", 0.2797, 0.8872, 0.2483], ["Cl", "2i", 0.2626, 0.3478, 0.5505], ["Cl", "2i", 0.2632, 0.3501, 0.9534]], "relaxed_in": "r²SCAN+rVV10", "starting_structure": "a calculated one from the Alexandria database"}, "ground_state": {"method": "r²SCAN+rVV10", "program": "dft", "energy_above_hull_meV_per_atom": 66, "magnetic_order": "none"}, "notes_on_the_results": {"notes": ["By Löwdin's projections, Sn's valence shell holds 1.90 s and 1.35 p electrons, of which the p orbital along the axis of Vzz holds 0.50 electrons, and the two across it 0.42 each on average. These counts move charge from anions to cations, so they compare only between sites with like neighbours, and to about 0.03 electron. In our tests an imbalance of under 0.2 electron followed the gradient poorly. In a few test crystals an s electron was worth about +3.6 mm/s of shift, and a p electron −0.4."]}, "run_times": {"this_property": ["r²SCAN+rVV10 single point with electric field gradients (12 atoms, 96 k-points): 26 s on 16 vCPUs (Intel Xeon).", "r²SCAN+rVV10 single point (12 atoms, 96 k-points): 19 s on 16 vCPUs (Intel Xeon).", "Together these used 12 vCPU-minutes."]}}